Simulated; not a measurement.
{"formula": "MnTeO2", "space_group": "R-3m", "property": "Bader charges", "method": {"name": "r²SCAN+U (U = 1.7 eV on Mn), with Bader's analysis of the density", "program": "our DFT code", "known_error": "In our tests on over 100 crystals, our DFT code's and VASP's mean charges of an element differed by 0.01 e in the median, and by about 0.3 e at most, in perchlorates, where our DFT code's match a calculation with all the electrons."}, "notes": ["A Bader charge is not an oxidation state: in a salt it's usually smaller, and in an alloy it also counts how the atoms share the space.", "Our own script averages the atoms' charges, and gives any maximum of the density on a bond between two like atoms of a non-metal or metalloid to those atoms.", "Electrons between the atoms, as in an electride, count as an atom's unless the density has a maximum there.", "The values leave out spin–orbit coupling.", "The remaining notes are on the crystal's structure and ground state.", "r²SCAN+U can choose the wrong magnetic order, or give one to a crystal that really has none."], "caution": "The crystal's structure or ground state is in some doubt; see the notes after the results.", "structure": {"cell": {"a": 3.25, "c": 19.064}, "sites": [["Mn", "3a", 0, 0, 0], ["Te", "3b", 0, 0, 0.5], ["O", "6c", 0, 0, 0.3904]], "relaxed_in": "r²SCAN+U (U = 1.7 eV on Mn)", "starting_structure": "a calculated one from the Alexandria database"}, "values": {"mean_charges_e": {"Mn": 1.62, "Te": 0.96, "O": -1.29}, "mean_basin_volumes_Å3": {"Mn": 9.6, "Te": 22.0, "O": 13.3}}, "ground_state": {"method": "r²SCAN+U", "program": "our DFT code", "energy_above_hull_meV_per_atom": 190, "magnetic_order": "antiferromagnetic", "kind_of_order_is_decided_in_this_method": false}, "notes_on_the_results": {"notes": ["The remaining notes are on the crystal's structure and ground state.", "The magnetic order is undecided, since the lowest states are too close to rank with confidence.", "In its magnetic order, a distortion strains the crystal by up to 0.7%, which is averaged out in the structure that is given.", "The crystal comes out as a metal with its U, which suits insulators: a U favours moments, and an order of charges or orbitals that would open a gap can be missed."]}, "run_times": {"this_property": ["Our DFT code, r²SCAN+U single point with Bader charges (8 atoms, 2,000 k-points, spin-polarised): 46 s on 16 vCPUs (AMD EPYC)."]}}